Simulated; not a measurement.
{"formula": "NbSe2Br2", "space_group": "P-1", "property": "Bader charges", "method": {"name": "r²SCAN+rVV10, with Bader's analysis of the density", "program": "our DFT code", "known_error": "In our tests on over 100 crystals, our DFT code's and VASP's mean charges of an element differed by 0.01 e in the median, and by about 0.3 e at most, in perchlorates, where our DFT code's match a calculation with all the electrons."}, "notes": ["A Bader charge is not an oxidation state: in a salt it's usually smaller, and in an alloy it also counts how the atoms share the space.", "Our own script averages the atoms' charges, and gives any maximum of the density on a bond between two like atoms of a non-metal or metalloid to those atoms.", "The remaining notes are on the crystal's structure and ground state.", "The gap in r²SCAN+rVV10 is typically 20 to 30% too narrow, by our tests."], "structure": {"cell": {"a": 6.684, "b": 6.734, "c": 7.418, "alpha": 67.68, "beta": 67.97, "gamma": 60.3}, "sites": [["Nb", "2i", 0.1241, 0.2495, 0.0005], ["Se", "2i", 0.079, 0.5919, 0.6727], ["Se", "2i", 0.2573, 0.4612, 0.1351], ["Br", "2i", 0.1708, 0.9787, 0.7713], ["Br", "2i", 0.4175, 0.8503, 0.2292]], "relaxed_in": "r²SCAN+rVV10", "starting_structure": "a measured one from the Crystallography Open Database"}, "values": {"mean_charges_e": {"Nb": 1.64, "Se": -0.26, "Br": -0.56}, "mean_basin_volumes_Å3": {"Nb": 13.2, "Se": 27.0, "Br": 31.5}}, "ground_state": {"method": "r²SCAN+rVV10", "program": "our DFT code", "energy_above_hull_meV_per_atom": 0, "magnetic_order": "none"}, "run_times": {"this_property": ["Our DFT code, r²SCAN+rVV10 single point with Bader charges (10 atoms, 168 k-points): 18 s on 16 vCPUs (AMD EPYC)."]}}